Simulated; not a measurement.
{"formula": "BaTiO3", "space_group": "Pm-3m", "property": "core-level binding energy in X-ray photoemission", "of": {"line": "Ti 2p3/2"}, "method": {"name": "HSE06 without the valence electrons' spin–orbit coupling, with a core electron taken out of one atom in a supercell of 80 atoms, and the valence electrons relaxed (ΔSCF)", "program": "dft", "known_error": "In our tests without moments, this calculation in HSE06 missed 25 measured lines of B to Ti by 0.45 eV on average, mostly on the low side."}, "notes": ["The hole leaves the supercell charged. The DFT code adds 0.34 eV for its periodic images, with the electrons' permittivity of 6.0 that it gives in r²SCAN.", "Counted from the valence band's top, an energy tells as much of that top as of the atom's charge, and a spectrum that is counted from the Fermi level would lie higher.", "The energies are the calculation's own, with no measured line to set their scale. In the supercell, the DFT code's search for a lower state of the electrons was off. Satellites, vibrations and surfaces are left out.", "The remaining notes are on the crystal's structure and ground state.", "A measured crystal that otherwise matches it is reported with a distortion to a lower symmetry, which the calculated one lacks.", "The crystal lies 9 meV per atom above another structure of this formula, a measured one (COD 9016624) in space group R3m.", "A real form can lie above another if it is made at high pressure or temperature. DFT can also misrank two forms, as r²SCAN puts rutile above anatase, and hcp Co above bcc.", "The gap in r²SCAN is typically 20 to 30% too narrow, by our tests."], "values": {"binding_energy_from_the_valence_band_top_eV": 455.55, "counted_from": "the valence band's top"}, "structure": {"cell": {"a": 3.994}, "sites": [["Ba", "1a", 0, 0, 0], ["Ti", "1b", 0.5, 0.5, 0.5], ["O", "3c", 0, 0.5, 0.5]], "relaxed_in": "r²SCAN", "starting_structure": "a calculated one from the Materials Project"}, "ground_state": {"method": "r²SCAN", "program": "dft", "energy_above_hull_meV_per_atom": 9, "magnetic_order": "none"}, "notes_on_the_results": {"notes": ["The same calculation in plain r²SCAN gives 458.26 eV. Part of that difference is the core's own, and alike in all of the element's crystals."]}, "run_times": {"this_property": ["HSE06 single point (5 atoms, 128 k-points): 7 s on 16 vCPUs (AMD EPYC).", "r²SCAN DFPT permittivity and Born charges with their ground state (5 atoms, 250 k-points, 250-point k-mesh for the density and further k-points of its own for the field's response): 7 s on 4 vCPUs (AMD EPYC).", "pydefect, image-charge correction: 1 s on 4 vCPUs (AMD EPYC).", "HSE06 ΔSCF core-level binding energy from a ground state and a spin-polarised core-hole run (80 atoms, 2×2×2 k-mesh): 13 min on 32 vCPUs (AMD EPYC).", "r²SCAN single point (5 atoms, 128 k-points): 3 s on 4 vCPUs (AMD EPYC).", "r²SCAN ΔSCF core-level binding energy from a ground state and a spin-polarised core-hole run (80 atoms, 2×2×2 k-mesh): 56 s on 16 vCPUs (AMD EPYC).", "Together these used 7.4 vCPU-hours."]}}